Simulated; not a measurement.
{"formula": "Ba3In2Ge3", "space_group": "Cmcm", "property": "band gap", "method": {"name": "HSE06, without phonons or spin–orbit coupling", "program": "dft", "known_error": "In our tests HSE06 closed several narrow gaps, of up to 0.3 eV, and an optical one of 0.75 eV. A zero can also be false where the real crystal has a lower symmetry."}, "caution": "Some of these results are doubtful; see the notes after them.", "structure": {"cell": {"a": 4.713, "b": 13.156, "c": 16.016}, "sites": [["Ba", "4c", 0, 0.1587, 0.25], ["Ba", "8f", 0, 0.4351, 0.1067], ["In", "8f", 0, 0.2604, 0.5923], ["Ge", "4c", 0, 0.8524, 0.25], ["Ge", "8f", 0, 0.1339, 0.0481]], "relaxed_in": "r²SCAN", "starting_structure": "a calculated one from the Alexandria database"}, "values": {"band_gap_eV": 0.0, "band_gap_with_spin_orbit_eV": null}, "ground_state": {"method": "r²SCAN", "program": "dft", "energy_above_hull_meV_per_atom": 52, "band_gap_eV": 0.0, "magnetic_order": "none"}, "notes_on_the_results": {"notes": ["The valence and conduction bands overlap, by at least 0.33 eV.", "With spin–orbit coupling a gap may open where bands touch or cross.", "HSE06 with spin–orbit coupling wasn't run, since so plain a metal would have no gap with it either."]}, "run_times": {"this_property": ["HSE06 single point with band energies (16 atoms, 48 k-points, bands at 5 k-points): 51 s on 32 vCPUs (Intel Xeon)."]}}